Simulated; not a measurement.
{"series": "HBr* → Br* + H* on Al₃Ta(110)", "what_changes": "the layer that covers the face", "about": "These values are gathered from the members' own records, and the series may have further members that aren't given here. A pair of members is compared in the methods that have both. The methods disagree on it if two put it in opposite orders, each by more than any stated margin, and it's otherwise too close to tell if one is within that margin. Signs are counted likewise. A percentage is null where the mean size is within the margin. Agreement between methods doesn't show that they're right.", "quantities": [{"quantity": "the top above the free molecule, in eV", "methods_and_checks": ["Plane-wave PAW DFT. rev-vdW-DF2 made the structures and vibrations, from starts that learned potentials proposed, and r²SCAN+rVV10, optB88-vdW and RPBE are single points on those structures. optB88-vdW is close kin to rev-vdW-DF2, so their agreement shows little. RPBE has no dispersion, so it binds large fragments too weakly, to the slab and to each other. A star marks what is adsorbed. Energies are electronic, with no zero-point energy unless they say so. PET-MAD ran with D3 dispersion. A covered cell keeps its whole layer, and no barrier to getting through that is counted. Against 15 barriers of small molecules on Ru, Rh, Ir and NiAl, derived from measurements (three are those of functionals that match molecular beams, one of them RPBE), the mean absolute error was 0.41 eV (46% of the mean size) in rev-vdW-DF2, 0.50 (55%) in r²SCAN+rVV10, 0.35 (39%) in optB88-vdW and 0.16 (18%) in RPBE. On average rev-vdW-DF2 put the 7 from the gas 0.56 eV (77%) too low, the 5 splittings on the surface 0.29 eV (31%) too low and the 3 recombinations 0.28 eV (22%) too high. In rev-vdW-DF2, 29 differences between them of over 0.2 eV (0.87 on average) were 58% off, and 86% had the right sign. So rev-vdW-DF2 missed our pass mark (0.2 eV and 25%, with differences under 50% off and 85% right in sign). RPBE met it. Trends between faces are barely tested. No measured case had a halogen, a precursor or a large ligand, or was on Mo or a silicide. That check is of clean faces. Among spectators only two values were checked, water's binding among O on Ru and CO's barrier to burning among O on Rh (with 0.44 of a layer, against the measured 0.5), and the mean absolute error was 0.18 eV (20% of the mean size) in rev-vdW-DF2, 0.33 (37%) in r²SCAN+rVV10, 0.18 (21%) in optB88-vdW and 0.27 (30%) in RPBE. These are too few for a pass."], "members": [{"member": "none", "rev-vdW-DF2": -0.24, "r²SCAN+rVV10": -0.21, "optB88-vdW": -0.24, "RPBE": 0.14}, {"member": "Br*, 10 in the cell, or 7.2 a nm²", "note": "The saddle's mode hardly changes the reacting Br–H distance, so it's mainly another motion, such as a turn, a slide or an approach to the slab. Its own record lists doubts. ", "r²SCAN+rVV10": 0.04, "optB88-vdW": 0.06, "RPBE": 0.95}]}]}